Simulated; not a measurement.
{"formula": "CdIn2GeAs4", "space_group": "I-42m", "property": "point defect", "of": {"defect": "V on In's site"}, "method": {"name": "r²SCAN+rVV10 supercell at one k-point, searched from several starting structures in PBEsol, corrected for its size, and set against HSE06's band edges", "program": "VASP 6.6.1, with our DFT code for the band edges and the permittivity, and pydefect 0.10.1 for the correction", "known_error": "Twenty-nine levels of Ti to Cu, nearly all in tetrahedral semiconductors, were 0.2 eV from measured ones on average, but both in gaps of over 3.5 eV were 0.8 too high; formation energies were 0.5 eV off for Schottky and Frenkel pairs, nearly all in halides, and a like calculation of neutral oxygen vacancies was 0.8 eV off."}, "notes": ["Where V has a partly filled d or f shell, its levels are less sure, since r²SCAN misplaces such a shell.", "Only the nearest neighbours are listed, so longer bonds may be left out."], "caution": "Some of these results are doubtful; see the notes after them.", "values": {"host_band_gap_eV": 0.47, "stable_charges": [0], "transition_levels": [], "formation_energy_with_fermi_level_at_valence_band_top_eV": {"+2": 1.68, "+1": 1.16, "0": 1.03, "-1": 2.1}, "formation_energy_with_fermi_level_in_mid_gap_eV": 1.03, "growth_for_these_energies": {"favours_the_defect": "most", "chemical_potentials_from_elements_at_0_K_eV": {"V": -1.13, "In": -0.51}, "in_equilibrium_with": ["the phases into which the crystal would decompose, in its place", "solid CdGeAs₂ from the Materials Project", "solid VAs from the Materials Project"]}, "unpaired_electrons": {"0": 2}}, "structure": {"cell": {"a": 6.024, "c": 11.69}, "sites": [["Cd", "2a", 0, 0, 0], ["In", "4d", 0, 0.5, 0.25], ["Ge", "2b", 0, 0, 0.5], ["As", "8i", 0.235, 0.235, 0.3811]], "relaxed_in": "r²SCAN+rVV10", "starting_structure": "a calculated one from the Alexandria database"}, "ground_state": {"method": "r²SCAN+rVV10", "program": "our DFT code", "energy_above_hull_meV_per_atom": 6, "magnetic_order": "none"}, "notes_on_the_results": {"notes": ["Charges from +2 to −4 were calculated, in a supercell of 48 atoms whose images lie 11.2 Å apart. There, at one mean-value k-point, away from Γ, VASP relaxed 31 defect structures with PBEsol, and then, with r²SCAN+rVV10, the best at each charge that the defect held. A relaxation stops, often at its first step in the second functional, once it is predicted to gain under 4 meV more in the first or 8 meV in the second, and that gain is counted. One that runs out of steps may have up to 50 meV left. The size correction (after Kumagai and Oba) uses a static permittivity of 15.4 to 15.5 by axis, from our DFT code's perturbation theory with r²SCAN. That functional gives this crystal a direct gap of only 0.16 eV, so the permittivity is a rough one, from a coarse k-mesh that avoids the points of high symmetry.", "Aligned by the mean electrostatic potential, HSE06's valence-band top lies 0.14 eV below r²SCAN+rVV10's, and its conduction-band bottom 0.18 eV above r²SCAN+rVV10's, whose gap is 0.14 eV with the supercell's settings. Unless it is said below, a deep level stays put while those edges move, so its depth changes by that edge's shift.", "The defect is neutral at every Fermi level, with no level in the gap. No positive state was found to be stable in the gap (though the crossing (+1/0) lies only 0.13 eV inside the valence band).", "At a charge of 0, with two unpaired electrons and 87% of the atoms' spin on one V, it has 4 As at 2.47 Å, where In had 4 As at 2.63 Å.", "These energies put the crystal 6 meV per atom above its competing phases of other formulas, which is within the functional's error, so it is taken as level with them, which narrows the chemical potentials' range or fixes them.", "With the Fermi level at the valence-band top, the formation energy is 3.75 eV at a charge of −2, 5.83 eV at −3 and 8.20 eV at −4. By these runs those charges are never stable, and in a larger cell the defect may not keep them.", "The remaining notes are on the crystal's structure and ground state.", "In r²SCAN+rVV10, a gap as narrow as this crystal's is often half the real one, or less."]}, "run_times": {"this_property": ["Our DFT code, r²SCAN single point, 2 runs (8 atoms): 11 s (75 k-points) and 14 s (200 k-points) on 4 vCPUs (AMD EPYC).", "Our DFT code, r²SCAN single point with band energies, 5 runs (8 atoms, 5×5×5 k-mesh): from 8 s (bands at 4 k-points) to 22 s (bands at 70 k-points) on 4 vCPUs (AMD EPYC), summing to 64 s.", "Our DFT code, HSE06 single point (8 atoms, 75 k-points): 41 s on 16 vCPUs (AMD EPYC).", "Our DFT code, HSE06 single point with band energies (8 atoms, 75 k-points, bands at 3 k-points): 69 s on 16 vCPUs (AMD EPYC).", "Our DFT code, r²SCAN DFPT permittivity and Born charges with their ground state (8 atoms, 75 k-points): 11 min on 4 vCPUs (AMD EPYC).", "Our DFT code, r²SCAN DFPT Γ-point phonons with their ground state (8 atoms, 75 k-points): 10 min on 16 vCPUs (AMD EPYC).", "pydefect, finite-size charge corrections, 37 runs: 2 to 4 s each on 4 vCPUs, summing to 87 s.", "Its runs, timed or not, include those on the perfect crystal, and any on an element, but not those behind its hull of competing phases."]}}